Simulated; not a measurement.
{"formula": "Sc6Co2Bi", "space_group": "Immm", "property": "magnetic ground state among collinear orders", "method": {"name": "r²SCAN", "program": "dft", "known_error": "On metals of V to Ni other than oxides and halides in our tests, it told rightly whether a magnet has a net moment or is an antiferromagnet in 82 of 96, made strong magnets' net moments 14% too large on average, and gave moments to 13 of 22 that have no magnetic order. Its competing phases and elements may have used any of our builds. Put on one zero, their energies agreed within 0.13 meV per atom in nine of ten, but about one magnetic run in fifty ended in another state."}, "notes": ["The moments are spins alone, and a site's is that within a sphere whose radius is about 0.4 of its atom's shortest bond.", "A label such as Sc2 counts that element's sites, in the structure's order.", "The values with spin–orbit coupling rest on a further run, with no atom moved and the spins started along c. All the others leave it out.", "r²SCAN puts the magnetic metals Cr, Fe and Co too low in energy beside many of their compounds, so one that has been made can seem unstable, most of all where that element is among its competing phases.", "Plain r²SCAN's moments in the antiferromagnetic metals that we tested were about right where the measured ones are large, but 1 to 2 μB too high where those are about 2 μB or less. Plain r²SCAN also gives moments, small or large, to many metals that have no magnetic order."], "caution": "Some of these results are doubtful; see the notes after them.", "structure": {"cell": {"a": 8.95, "b": 9.032, "c": 9.223}, "sites": [["Sc", "8l", 0, 0.2768, 0.2342], ["Sc", "8m", 0.1904, 0, 0.1765], ["Sc", "8n", 0.2845, 0.3138, 0], ["Co", "4g", 0, 0.1505, 0], ["Co", "4i", 0, 0, 0.3815], ["Bi", "2b", 0, 0.5, 0.5], ["Bi", "2d", 0.5, 0, 0.5]], "relaxed_in": "r²SCAN", "starting_structure": "a calculated one from the Alexandria database"}, "values": {"magnetic_order": "antiferromagnetic", "kind_of_order_is_decided_in_this_method": false, "net_moment_μB_per_formula_unit": 0.0, "site_moments_μB": {"Sc2": [0.07, -0.07], "Co2": [0.6, -0.6]}, "with_spin_orbit": {"sizes_of_spin_moments_μB": {"Co": {"from": 0.0, "to": 0.59}}}, "without_it_on_the_same_k_points": {"sizes_of_spin_moments_μB": {"Co": {"from": 0.0, "to": 0.6}}}, "list_of_orders": [{"order": "the ground state's order (spins opposed in half of the Co2–Co2 pairs at 6.80 Å and all at 7.04 Å)", "energy_meV_per_magnetic_atom": -5.0}, {"order": "spins opposed in half of the Co2–Co2 pairs at 6.80 Å and none at 7.04 Å", "energy_meV_per_magnetic_atom": -1.6}, {"order": "parallel spins on Co2", "energy_meV_per_magnetic_atom": 0}, {"order": "spins opposed in all of the Co2–Co2 pairs at 6.80 Å and none at 7.04 Å", "energy_meV_per_magnetic_atom": 1.4}]}, "ground_state": {"method": "r²SCAN", "program": "dft", "energy_above_hull_meV_per_atom": 48}, "notes_on_the_results": {"notes": ["By their coarse meshes of k-points, the list's energies can be several meV off.", "The magnetic order is undecided, since the lowest states are too close to rank with confidence. The values are for one of them. Spins are parallel out to 2.19 Å, and opposed in half of the Co2–Co2 pairs at 6.80 Å and in all at 7.04 Å. The spins form (101) layers 1.5 to 4.9 Å apart, two up and two down. DFT often gives a metal weak moments that the real one lacks, so this one's may not be real.", "This is the lowest state found from nine collinear starts. The list's distances and energies, per magnetic atom, are from rougher runs with fewer k-points, on the structure relaxed from parallel spins. With the full k-points, and relaxed only where that promised a gain, this state lies 3.9 meV per magnetic atom below the state whose large Co spins are parallel. Relaxing this order promised next to no gain, so its structure is the one to which the parallel start relaxed. The list leaves out the state without moments, which lies at +5.0. The atoms that count as magnetic here are half of the Co."]}}